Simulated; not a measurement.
{"formula": "As2Te3", "space_group": "C2/m", "property": "lattice thermal conductivity", "of": {"temperature_K": 600}, "method": {"name": "the phonons' Boltzmann equation with three-phonon, four-phonon and isotope scattering, and wave-like tunnelling between branches, on forces from r²SCAN+rVV10", "program": "The DFT code, phono3py 4.13 and FourPhonon 1.3, with our own scripts for the force constants", "known_error": "Our test against measurement left out runs that failed such a check."}, "notes": ["Wavevectors q are in the reciprocal axes of the conventional cell.", "The values leave out spin–orbit coupling.", "The remaining notes are on the crystal's structure and ground state.", "Without spin–orbit coupling, a narrow gap in r²SCAN+rVV10 of a compound of Sb, Te, Hg or Tl can be too wide as well as too narrow.", "With spin–orbit coupling a gap in r²SCAN+rVV10 is usually too narrow, so it needn't be nearer the real one than the gap without."], "caution": "Some of these results are doubtful; see the notes after them.", "values": {"conductivity_W_per_m_K": null}, "structure": {"cell": {"a": 14.626, "b": 4.022, "c": 9.992, "beta": 94.76}, "sites": [["As", "4i", 0.1181, 0, 0.4388], ["As", "4i", 0.2951, 0, 0.8587], ["Te", "4i", 0.1284, 0, 0.9681], ["Te", "4i", 0.2787, 0, 0.336], ["Te", "4i", 0.4649, 0, 0.7119]], "relaxed_in": "r²SCAN+rVV10", "starting_structure": "a measured one from the Crystallography Open Database"}, "ground_state": {"method": "r²SCAN+rVV10", "program": "dft", "energy_above_hull_meV_per_atom": 0, "magnetic_order": "none"}, "notes_on_the_results": {"notes": ["The conductivity isn't settled, since much of the heat would pass by tunnelling between modes, which this method overestimates in a crystal of weakly bound layers, chains or molecules.", "The solution itself came to 0.69 W/(m K), as a mean over directions. That and the figures below may be far off, and count as no values. The force constants were fitted to the forces in 142 randomly displaced supercells, without the long-range forces of Born charges, which couldn't be calculated.", "By direction, the solution came to 0.33 W/(m K) along a, 1.17 along b and 0.57 along c, and its principal values are 0.31, 0.58 and 1.17. The lowest lies 10° from the normal to b and c. The lowest isn't settled, since much of it is tunnelling between modes, which this method overestimates across weakly bound layers or chains. The middle principal value, 0.58, may be too high, since 34% of it is tunnelling between modes, which this method overestimates across weakly bound chains or molecules.", "The heat capacity is 1.40 MJ/(m³ K). In displacements as large as classical thermal motion's, the cubic forces are 28% of the harmonic ones. The strongest bonds set that figure, which says little of a loosely held atom. Over all the modes, most of which carry little heat, the phonons' widths are on average 6.8% of their frequencies. Four-phonon collisions make 17% of the scattering of those that carry the heat.", "Half of the heat is carried by phonons below 31 cm⁻¹, and nine tenths below 102, in a spectrum that reaches 204. Half is carried by free paths of over 5.2 nm, in modes that hold 1.9% of the heat capacity. Half is carried by phonons that are faster than 1.4 km/s, and half by those that live longer than 4.0 ps. These medians follow whichever modes still carry the heat, so more scattering can raise them.", "By frequency, in steps of 20 cm⁻¹ from zero, the shares of the heat are 29, 30, 18, 10, 3, 3, 2 and 3%, with 2% above 160. By branch, counted from the lowest at each wavevector, the first 6 carry 24, 20, 20, 4, 4 and 4%, and the other 24 together 25%.", "These are the 8 modes with the largest shares of the heat on this mesh of 1,050 wavevectors, each with its number of equivalent wavevectors, its frequency, speed and lifetime, and their joint share: branch 3 at q = (1/5, 1/15, 0), ×4, 22 cm⁻¹, 3.3 km/s, 12 ps, 2.4%; branch 3 at q = (0, 1/15, 0), ×2, 20 cm⁻¹, 3.5 km/s, 17 ps, 2.4%; branch 3 at q = (1/5, 0, 0), ×2, 12 cm⁻¹, 2.6 km/s, 36 ps, 2.2%; branch 1 at q = (1/5, 0, 0), ×2, 6 cm⁻¹, 1.7 km/s, 53 ps, 1.4%; branch 1 at q = (1/5, 1/15, 0), ×4, 12 cm⁻¹, 1.8 km/s, 22 ps, 1.3%; branch 1 at q = (0, 1/15, 1/7), ×4, 10 cm⁻¹, 1.6 km/s, 23 ps, 1.1%; branch 1 at q = (1/5, 1/15, −1/7), ×4, 13 cm⁻¹, 2.1 km/s, 15 ps, 1.1%; branch 3 at q = (0, 0, 1/7), ×2, 13 cm⁻¹, 2.5 km/s, 18 ps, 1.1%. The modes nearest Γ also stand for the longer waves that the mesh misses, so their shares, and those of the lowest frequencies, depend on the mesh. The four-phonon rates are sampled at random, so the lifetime and share of a mode that is scattered mostly that way can be far off.", "It would be 18% higher without four-phonon scattering, the same with one isotope of each element, and 2% lower by relaxation times, which treat every collision as resisting the flow. Tunnelling between modes gives 26% of it, or 0.18 W/(m K), which is left out of the shares of the heat above. Tunnelling isn't calculated again for any figure in grains, with one isotope or without four-phonon scattering. Our own correction for the longest sound waves, which phono3py's mesh samples poorly, gives 7% of the conductivity. In grains of 100 nm, whose walls scatter every phonon, it is 0.62 W/(m K), or 90% as much.", "At 600 K its phonons are strongly damped. Heat then also shifts their frequencies, which is left out, and can change the value by a third or more.", "A separate calculation of its harmonic spectrum, by frozen waves, found no imaginary mode at its own wavevectors."]}, "run_times": {"this_property": ["Drawing of randomly displaced supercells: 1 s on 4 vCPUs (AMD EPYC).", "r²SCAN+rVV10 single point, 146 runs: from 19 s (30 atoms, 2×2×2 k-mesh) to 2.0 min (50 atoms, 18 k-points) on 16 vCPUs (AMD EPYC), summing to 1.8 h.", "r²SCAN DFPT permittivity and Born charges with their ground state (10 atoms, 120 k-points, 864-point k-mesh for the field's response in a reduced basis): 17 min on 16 vCPUs (Intel Xeon).", "r²SCAN DFPT permittivity and Born charges with their ground state (10 atoms, 576 k-points, 3,744-point k-mesh for the field's response in a reduced basis): 48 min on 32 vCPUs (Intel Xeon).", "phono3py and FourPhonon, phonon Boltzmann transport with three-phonon scattering and randomly sampled four-phonon processes, after a fit of force constants to given forces (10 atoms, 1,050 three-phonon q-points): 5.4 min on 16 vCPUs (AMD EPYC).", "Together these used 61 vCPU-hours."]}}